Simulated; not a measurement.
{"formula": "PaBrCl4", "space_group": "Pnnm", "property": "refractive index and optical absorption", "method": {"name": "r²SCAN+rVV10 by independent particles, moved to HSE06's gap, without excitons, local fields, phonons or spin–orbit coupling", "program": "dft", "known_error": "In our tests on 54 crystals with direct gaps over 1.2 eV, it missed the refractive index measured below the gap by 3% on average, while Abbe numbers were about a quarter too high, and absorption near the edge was often only half the measured."}, "notes": ["The onsets share the error of HSE06's gap. In our three tests on gaps that end in an empty f level, HSE06 without spin–orbit coupling lay 0 to 1.1 eV above the measured optical gap.", "Coordinates of k are in the reciprocal axes of the conventional cell.", "The remaining notes are on the crystal's structure and ground state.", "Few compounds of Pa have been made, so a missing competing phase is likelier than usual.", "Where empty 5f levels set the gap, that in r²SCAN+rVV10 can be far narrower than a hybrid functional's, and we haven't tested it against measurement.", "With spin–orbit coupling a gap in r²SCAN+rVV10 is usually too narrow, so it needn't be nearer the real one than the gap without."], "caution": "Some of these results are doubtful; see the notes after them.", "structure": {"cell": {"a": 6.904, "b": 10.916, "c": 5.714}, "sites": [["Pa", "2a", 0, 0, 0], ["Br", "2b", 0, 0, 0.5], ["Cl", "4g", 0.1791, 0.1982, 0], ["Cl", "4g", 0.3132, 0.8875, 0]], "relaxed_in": "r²SCAN+rVV10", "starting_structure": "a calculated one from the Alexandria database"}, "values": {"refractive_index_at_long_wavelengths": 1.8, "electronic_permittivity": 3.25, "refractive_index_at_589_nm": 1.86, "refractive_index_at_589_nm_by_polarisation": {"along a": 1.87, "along b": 1.87, "along c": 1.84}, "birefringence_at_long_wavelengths": 0.034, "birefringence_at_589_nm": 0.029, "abbe_number": 19, "onset_of_direct_absorption_at_1_per_μm_eV": 3.96, "onset_above_band_gap_eV": 0.05, "onset_of_direct_absorption_at_10_per_μm_eV": 4.05, "direct_absorption_at_589_nm_per_μm": 0, "efficiency_of_an_ideal_solar_cell_0.5_μm_thick_by_direct_absorption_percent": 0.0}, "ground_state": {"method": "r²SCAN+rVV10", "program": "dft", "energy_above_hull_meV_per_atom": 76, "magnetic_order": "none"}, "notes_on_the_results": {"notes": ["Every transition is moved up by 1.19 eV, which makes the least direct gap 3.92 eV, as in HSE06. That is also its band gap, to within 0.02 eV.", "The transition across r²SCAN+rVV10's least direct gap, at the zone-boundary point k = (0.5, 0, 0.5), is forbidden or nearly so: its Kane energy 2|p|²/m is under 0.01 eV. The first transition at that point whose mean Kane energy is 1 eV or more lies 2.65 eV higher.", "The polarisations' onsets lie close together: their spread, from where one reaches 1 per μm to where all do, is 0.04 eV.", "Up to 11 eV, the mean ε₂, smoothed by 0.1 eV, has peaks of 2.8 at 4.3 eV, 2.7 at 5.0 eV, 5.8 at 7.3 eV and 3.5 at 8.4 eV.", "Local fields would lower the index and the absorption most for light polarised perpendicular to its chains. If p, d or f levels of Pa form a band edge, spin–orbit coupling mixes them, which can brighten a weak or forbidden transition, though not one that parity forbids. r²SCAN+rVV10 misplaces the f levels of Pa, so the transitions from or to them are unreliable.", "Spin–orbit coupling, which is left out, narrows the least direct gap by 0.26 eV, and may move the onsets by as much.", "The remaining notes are on the crystal's structure and ground state.", "The crystal's relaxation began in space group P2_1/c with 12 atoms in the primitive cell, and ended within 0.03 Å of the higher symmetry of space group Pnnm."]}, "run_times": {"this_property": ["HSE06 single point with band energies (12 atoms, 24 k-points, bands at 4 k-points): 67 s on 16 vCPUs (AMD EPYC).", "r²SCAN+rVV10 single point with independent-particle optics (12 atoms, 48 k-points, 24-point k-mesh for the optics, 146 bands, k·p interpolation between the k-points): 2.3 min on 4 vCPUs (Intel Xeon).", "r²SCAN+rVV10 single point with independent-particle optics (12 atoms, 48 k-points, 1 k-point for the optics, 54 empty bands): 73 s on 4 vCPUs (Intel Xeon).", "Together these used 32 vCPU-minutes."]}}